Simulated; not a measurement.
{"formula": "La3Sb2P", "space_group": "Fddd", "property": "relaxed structure and formation energy", "method": {"name": "r²SCAN+rVV10", "program": "dft"}, "notes": ["A learned potential took the relaxation's first steps, and DFT finished it. No distortion of lower symmetry was looked for, except any that an order of spins or orbitals brings, so the crystal may be unstable against one.", "The values with spin–orbit coupling rest on a further run, with no atom moved. All the others leave it out.", "The hull is built from a list of measured and predicted phases of these elements, in the same method. Most of those were relaxed by a learned potential and then loosely by DFT, which in a few left the potential's cell as it was.", "The states at the Fermi level are averaged over about 0.1 eV.", "A label such as La1 counts that element's sites, in the structure's order.", "Our list of phases has no other structure of this formula, so none was compared."], "values": {"formation_energy_eV_per_atom": -1.588, "energy_above_hull_meV_per_atom": 32, "cohesive_energy_eV_per_atom": 5.23, "band_gap_eV": 0.0, "states_at_fermi_level_per_eV_per_atom": 0.07, "unenhanced_sommerfeld_coefficient_mJ_per_K2_per_mol_of_atoms": 0.16, "density_g_per_cm3": 5.92, "volume_Å3_per_atom": 32.29, "magnetic_order": "none", "formation_energy_with_spin_orbit_eV_per_atom": -1.592, "band_gap_with_spin_orbit_eV": 0.0, "states_at_fermi_level_with_spin_orbit_per_eV_per_atom": 0.09, "dimensions_of_bonding": 3, "is_polar": false, "nearest_neighbours_Å": {"La–P": 3.07, "La–Sb": 3.19}, "neighbours": {"La1": "2 P at 3.08 Å and 4 Sb (2 at 3.19 and 2 at 3.26 Å)", "La2": "2 P at 3.07 and 3.10 Å and 4 Sb at 3.21 to 3.28 Å", "Sb1": "6 La (2 at 3.19, 2 at 3.23 and 2 at 3.27 Å) [octahedron, angles 85 to 94°]", "Sb2": "6 La (2 at 3.21, 2 at 3.26 and 2 at 3.28 Å) [octahedron, angles 86 to 95°]", "P": "6 La (2 at 3.07, 2 at 3.08 and 2 at 3.10 Å) [PLa₆ octahedron]"}, "lowest_mixture_of_other_formulas": [{"formula": "LaSb", "space_group": "Fm-3m", "share_of_atoms": 0.667, "formation_energy_eV_per_atom": -1.52, "structure_is_from": "the Materials Project"}, {"formula": "LaP", "space_group": "Fm-3m", "share_of_atoms": 0.333, "formation_energy_eV_per_atom": -1.819, "structure_is_from": "the Materials Project"}], "energy_above_that_mixture_meV_per_atom": 32}, "structure": {"origin_choice": 2, "cell": {"a": 9.021, "b": 12.749, "c": 26.958}, "sites": [["La", "16e", 0.3581, 0.125, 0.125], ["La", "32h", 0.1177, 0.3679, 0.2116], ["Sb", "16g", 0.125, 0.125, 0.3765], ["Sb", "16g", 0.125, 0.125, 0.5437], ["P", "16g", 0.125, 0.125, 0.0415]], "relaxed_in": "r²SCAN+rVV10", "before_relaxation": {"source": "a calculated one from the Alexandria database", "space_group": "Fddd", "origin_choice": 2, "cell": {"a": 9.039, "b": 12.767, "c": 26.964}, "sites": [["La", "16e", 0.3568, 0.125, 0.125], ["La", "32h", 0.1171, 0.3674, 0.2118], ["Sb", "16g", 0.125, 0.125, 0.3767], ["Sb", "16g", 0.125, 0.125, 0.5439], ["P", "16g", 0.125, 0.125, 0.0415]]}}, "notes_on_the_results": {"notes": ["The formation energy is relative to double hcp La, rhombohedral Sb and black P (measured enthalpies usually start from red P or else from white P, which lies higher).", "No lower state came from starting with parallel spins.", "It has no gap, as the valence and conduction bands overlap, by at least 0.23 eV.", "With spin–orbit coupling it has no gap, as the valence and conduction bands overlap by at least 0.37 eV. Without it there is none, as they overlap by at least 0.23 eV. The two overlaps come from different k-points, so a change in them needn't all be the coupling's."], "on_the_method": {"known_error": "On compounds with a large volume per atom in our tests, it missed measured formation enthalpies by 0.06 eV per atom and volumes by 1.7% on average. Its competing phases and elements may have used any of our builds. Put on one zero, their energies agreed within 0.13 meV per atom in nine of ten, but about one magnetic run in fifty ended in another state."}}, "run_times": {"relaxation_and_ground_state": ["The learned potential PET-MAD, first guess at the structure, which DFT may not use (24 atoms): 13 s on 4 vCPUs (AMD EPYC).", "r²SCAN+rVV10 single point, 5 runs (24 atoms): from 19 s (15 k-points, spin-polarised) to 36 s (135 k-points) on 16 vCPUs (Intel Xeon), summing to 2.2 min.", "r²SCAN+rVV10 relaxation (24 atoms, 48 k-points, 4 steps): 24 s on 16 vCPUs (Intel Xeon).", "r²SCAN+rVV10 single point with band energies, 2 runs (24 atoms, 75 k-points): 11 s (bands at 8 k-points) and 60 s (bands at 68 k-points) on 16 vCPUs.", "r²SCAN+rVV10 single point with density of states (24 atoms, 32 k-points, 256-point k-mesh for the density of states): 27 s on 16 vCPUs (Intel Xeon).", "r²SCAN+rVV10+SOC single point with density of states (24 atoms, 32 k-points, 256-point k-mesh for the density of states): 2.6 min on 16 vCPUs (Intel Xeon).", "r²SCAN+rVV10+SOC single point with band energies (24 atoms, 32 k-points, bands at 10 k-points): 64 s on 16 vCPUs (Intel Xeon).", "Together these used 2.1 vCPU-hours."]}}